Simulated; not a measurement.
{"formula": "MgSiN2", "space_group": "Pna2_1", "property": "effective masses", "method": {"name": "r²SCAN without spin–orbit coupling or phonons, as the bare bands' conductivity masses, averaged over each edge's carriers at 300 K", "program": "The DFT code and BoltzTraP2 26.3.1", "known_error": "In our tests against HSE06 with spin–orbit coupling, r²SCAN's mean masses were 8% off for the electrons of 12 semiconductors and 13% off for the holes of nine, which were mostly too light."}, "notes": ["A carrier's mass is the harmonic mean over directions.", "The distance to the next band is the least at one k-point, among the states within 0.1 eV of the edge.", "Coordinates of k are in the reciprocal axes of the conventional cell.", "The remaining notes are on the crystal's structure and ground state.", "The gap in r²SCAN is typically 20 to 30% too narrow, by our tests."], "caution": "The crystal's structure or ground state is in some doubt; see the notes after the results.", "values": {"electron_mass_mₑ": 0.37, "electron_masses_by_direction_mₑ": {"along b": 0.36, "along c": 0.37, "along a": 0.38}, "electron_density_of_states_mass_mₑ": 0.36, "effective_density_of_conduction_states_at_300_K_per_cm3": 5.5e+18, "conduction_bottom_at": "Γ", "distance_to_the_next_conduction_band_eV": 1.08, "hole_mass_mₑ": 1.6, "hole_masses_by_direction_mₑ": {"along c": 0.95, "along b": 2.0, "along a": 3.2}, "hole_density_of_states_mass_mₑ": 3.1, "effective_density_of_valence_states_at_300_K_per_cm3": 1.4e+20, "valence_top_at": "zone-boundary point k = (0, 0.5, 0.5)", "distance_to_the_next_valence_band_eV": 0.0}, "structure": {"cell": {"a": 5.271, "b": 6.454, "c": 4.985}, "sites": [["Mg", "4a", 0.0846, 0.1228, 0], ["Si", "4a", 0.0701, 0.6255, 0.0124], ["N", "4a", 0.0484, 0.5953, 0.3594], ["N", "4a", 0.1094, 0.1557, 0.423]], "relaxed_in": "r²SCAN", "starting_structure": "a calculated one from the Materials Project"}, "ground_state": {"method": "r²SCAN", "program": "dft", "energy_above_hull_meV_per_atom": 0, "magnetic_order": "none"}, "notes_on_the_results": {"notes": ["Two bands meet at the valence top.", "The remaining notes are on the crystal's structure and ground state.", "Learned potentials relaxed some other structures of this formula and put them higher, and DFT didn't calculate them, so one may still be lower."]}, "run_times": {"this_property": ["r²SCAN single point with band energies, 2 runs (16 atoms, 72 k-points): 10 s (bands at 1 k-point) and 18 s (bands at 63 k-points) on 4 vCPUs (Intel Xeon).", "r²SCAN single point with band energies, 5 runs (16 atoms, 72 k-points): from 18 s (bands at 205 k-points) to 27 s (bands at 320 k-points) on 16 vCPUs, summing to 1.9 min.", "BoltzTraP2, band interpolation and Boltzmann transport (16 atoms, 5 bands, 752 irreducible k-points): 32 s on 4 vCPUs (AMD EPYC).", "Together these used 34 vCPU-minutes."]}}